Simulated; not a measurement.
{"formula": "Li2Y2USe6", "space_group": "C2/m", "property": "electric field gradients and quadrupole couplings", "method": {"name": "r²SCAN+rVV10", "program": "dft", "known_error": "In our tests on 74 crystals, none a known magnet or with a U, 83 quadrupole couplings lay typically 10% from the measured ones, but small ones can be far off, and in four salts with nearly degenerate d orbitals Fe's Mössbauer splittings were mostly 1.6 to 3 times too large."}, "notes": ["The gradients are for atoms at rest. Vzz is the tensor's principal value of largest size. A coupling is the size of eQVzz/h, for the isotope's tabulated quadrupole moment Q (Stone, IAEA, INDC(NDS)-0833, 2021). A site's number counts its element's sites in the structure's order.", "Spin–orbit coupling is left out, which can move the gradients at and beside U. In our tests it moved some heavy elements' by next to nothing, and Bi's in Bi₂Se₃ by over half.", "The remaining notes are on the crystal's structure and ground state.", "A partly filled 5f shell has several states in r²SCAN, and a calculation can end in one that is up to 0.1 eV per atom above the lowest, with another gap and another ranking of the magnetic orders.", "The ground state's moments on uranium are the spins alone, without the orbital moments that spin–orbit coupling brings. The real moments on uranium, and their order, may be quite different, or they may vanish.", "r²SCAN puts the filled 5f levels of uranium too high and the empty ones too low, so the real gap may be much wider than r²SCAN's.", "With spin–orbit coupling a gap in r²SCAN+rVV10 is usually too narrow, so it needn't be nearer the real one than the gap without.", "r²SCAN+rVV10 can choose the wrong magnetic order, or give one to a crystal that really has none."], "caution": "Some of these results are doubtful; see the notes after them.", "structure": {"cell": {"a": 7.076, "b": 12.274, "c": 6.794, "beta": 110.14}, "sites": [["Li", "4g", 0, 0.1696, 0], ["Y", "4h", 0, 0.3343, 0.5], ["U", "2c", 0, 0, 0.5], ["Se", "4i", 0.2445, 0, 0.2498], ["Se", "8j", 0.2462, 0.1679, 0.7506]], "relaxed_in": "r²SCAN+rVV10", "starting_structure": "a calculated one from the Alexandria database"}, "values": {"sites": {"Li": {"Vzz_1e21_V_per_m2": 0.018, "asymmetry": 0.53, "Vzz_axis": "at 51° to its shortest bond (to Se)", "isotope": "7Li", "quadrupole_coupling_size_MHz": 0.017, "highest_NQR_line_MHz": 0.009}, "Y": {"Vzz_1e21_V_per_m2": 1.81, "asymmetry": 0.27}, "U": {"Vzz_1e21_V_per_m2": null}, "Se1": {"Vzz_1e21_V_per_m2": -4.15, "asymmetry": 0.24}, "Se2": {"Vzz_1e21_V_per_m2": 2.5, "asymmetry": 0.8}}}, "ground_state": {"method": "r²SCAN+rVV10", "program": "dft", "energy_above_hull_meV_per_atom": 27, "magnetic_order": "antiferromagnetic"}, "notes_on_the_results": {"notes": ["In 10²¹ V/m², Vzz comes out as −6.98 (asymmetry 0.85) at U. That isn't given as a value, since the f shell may be partly filled, and this calculation can't be relied on for which of its orbitals are filled.", "The gradients are those of the magnetic state, whose order, uneven filling of the orbitals or slight distortion can give a site a gradient or an asymmetry that the structure's symmetry forbids. Where it makes a site's atoms differ, the largest is given. Vzz runs from −2.45 to +2.50 at Se2. An NQR line leaves out the hyperfine field of that order, which would split it.", "Where the asymmetry is near 1, Vzz's sign and axis say little.", "The remaining notes are on the crystal's structure and ground state.", "In its magnetic order, a distortion strains the crystal by up to 0.3%, which is averaged out in the structure that is given.", "The ground state's band edges weren't searched for again with spin–orbit coupling, so its gap with that may be too wide."]}, "run_times": {"this_property": ["r²SCAN+rVV10 single point with electric field gradients (22 atoms, 90 k-points, spin-polarised): 14 min on 16 vCPUs (Intel Xeon)."]}}